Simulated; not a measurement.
{"series": "W adatoms on Cu(100), under strain", "what_changes": "the biaxial strain", "about": "These values are gathered from the members' own records, and the series may have further members that aren't given here. A pair of members is compared in the methods that have both. The methods disagree on it if two put it in opposite orders, each by more than any stated margin, and it's otherwise too close to tell if one is within that margin. Signs are counted likewise. A percentage is null where the mean size is within the margin. Agreement between methods doesn't show that they're right.", "quantities": [{"quantity": "barrier for hopping, in the easiest direction, in eV", "methods_and_checks": [{"for": ["3% of biaxial compression", "1.5% of biaxial compression", "1.5% of biaxial tension", "3% of biaxial tension"], "about": "Plane-wave PAW in the DFT code. Sites and paths were searched on a learned potential that was corrected to each member's first method, and were converged in every semilocal one, while any hybrid's values are single points. A barrier for hopping is the highest saddle on the lowest route that was found from the adatom's lowest site to a copy of it, less that site's energy. On flat faces, mostly of metals, r²SCAN+rVV10's barriers have a median error of 26% against 87 measurements, which misses our mark of 20%. No strained, capped, alloyed or partly covered metal was among them."}, {"for": ["no strain"], "about": "Plane-wave PAW in the DFT code. Sites and paths were searched on a learned potential that was corrected to each member's first method, and were converged in every semilocal one, while any hybrid's values are single points. A barrier for hopping is the highest saddle on the lowest route that was found from the adatom's lowest site to a copy of it, less that site's energy. On flat faces, mostly of metals, r²SCAN+rVV10's barriers have a median error of 26% against 87 measurements, which misses our mark of 20%."}], "members": [{"member": "3% of biaxial compression", "note": "Its own record lists a doubt, and the adatom is only metastable on the surface. A rearranged structure has an adsorption energy of -4.84 eV in r²SCAN+rVV10.", "r²SCAN+rVV10": 0.603, "PBEsol": 0.756, "RPBE": 0.609}, {"member": "1.5% of biaxial compression", "note": "Its own record lists a doubt.", "r²SCAN+rVV10": 0.634, "PBEsol": 0.809, "RPBE": 0.635}, {"member": "no strain", "note": "Its own record lists a doubt.", "r²SCAN+rVV10": 0.665, "PBEsol": 0.848, "RPBE": 0.662}, {"member": "1.5% of biaxial tension", "note": "Its own record lists a doubt.", "r²SCAN+rVV10": 0.702, "PBEsol": 0.879, "RPBE": 0.693}, {"member": "3% of biaxial tension", "note": "Its own record lists a doubt, and the adatom is only metastable on the surface. A rearranged structure has an adsorption energy of -4.93 eV in r²SCAN+rVV10.", "r²SCAN+rVV10": 0.734, "PBEsol": 0.899, "RPBE": 0.702}], "agreement": {"margin": 0.02, "all methods": {"on_each_member's_sign": {"agree": 5, "disagree": 0}, "on_each_pair's_order": {"agree": 9, "disagree": 0, "too_close_to_tell": 1}}, "PBEsol against r²SCAN+rVV10": {"on_each_member's_sign": {"agree": 5, "disagree": 0}, "on_each_pair's_order": {"agree": 9, "disagree": 0, "too_close_to_tell": 1}, "mean_difference": 0.171, "mean_absolute_difference_as_percent_of_the_mean_size": 25.6, "mean_absolute_difference_in_changes_between_members_as_percent_of_their_mean_size": 21.8}, "RPBE against r²SCAN+rVV10": {"on_each_member's_sign": {"agree": 5, "disagree": 0}, "on_each_pair's_order": {"agree": 9, "disagree": 0, "too_close_to_tell": 1}, "mean_difference": -0.0074, "mean_absolute_difference_as_percent_of_the_mean_size": 1.5, "mean_absolute_difference_in_changes_between_members_as_percent_of_their_mean_size": 26.1}}}, {"quantity": "adsorption energy, in eV", "methods_and_checks": ["Plane-wave PAW in the DFT code. Sites and paths were searched on a learned potential that was corrected to each member's first method, and were converged in every semilocal one, while any hybrid's values are single points. An adsorption energy is from the clean slab and the free atom, and is negative where the atom binds. Against 26 measured adsorption energies of metal atoms, nearly all on metals, r²SCAN+rVV10's median error is 26% (0.53 eV; always guessing the measured median gives 15%), and it binds too strongly in 21. That misses our mark of 10%."], "members": [{"member": "3% of biaxial compression", "note": "Its own record lists a doubt, and the adatom is only metastable on the surface. A rearranged structure has an adsorption energy of -4.84 eV in r²SCAN+rVV10.", "r²SCAN+rVV10": -3.508, "PBEsol": -4.101, "RPBE": -2.994}, {"member": "1.5% of biaxial compression", "note": "Its own record lists a doubt.", "r²SCAN+rVV10": -3.524, "PBEsol": -4.135, "RPBE": -2.969}, {"member": "no strain", "note": "Its own record lists a doubt.", "r²SCAN+rVV10": -3.526, "PBEsol": -4.151, "RPBE": -2.975}, {"member": "1.5% of biaxial tension", "note": "Its own record lists a doubt.", "r²SCAN+rVV10": -3.565, "PBEsol": -4.22, "RPBE": -3.015}, {"member": "3% of biaxial tension", "note": "Its own record lists a doubt, and the adatom is only metastable on the surface. A rearranged structure has an adsorption energy of -4.93 eV in r²SCAN+rVV10.", "r²SCAN+rVV10": -3.601, "PBEsol": -4.326, "RPBE": -3.066}], "agreement": {"margin": 0.02, "all methods": {"on_each_member's_sign": {"agree": 5, "disagree": 0}, "on_each_pair's_order": {"agree": 7, "disagree": 1, "too_close_to_tell": 2}}, "PBEsol against r²SCAN+rVV10": {"on_each_member's_sign": {"agree": 5, "disagree": 0}, "on_each_pair's_order": {"agree": 7, "disagree": 0, "too_close_to_tell": 3}, "mean_difference": -0.642, "mean_absolute_difference_as_percent_of_the_mean_size": 18.1, "mean_absolute_difference_in_changes_between_members_as_percent_of_their_mean_size": 135.7}, "RPBE against r²SCAN+rVV10": {"on_each_member's_sign": {"agree": 5, "disagree": 0}, "on_each_pair's_order": {"agree": 7, "disagree": 0, "too_close_to_tell": 3}, "mean_difference": 0.541, "mean_absolute_difference_as_percent_of_the_mean_size": 15.3, "mean_absolute_difference_in_changes_between_members_as_percent_of_their_mean_size": 43.2}}}, {"quantity": "barrier for exchange with a surface atom, in eV", "methods_and_checks": [{"for": ["1.5% of biaxial compression", "1.5% of biaxial tension", "3% of biaxial tension"], "about": "Plane-wave PAW in the DFT code. Sites and paths were searched on a learned potential that was corrected to each member's first method, and were converged in every semilocal one, while any hybrid's values are single points. In an exchange the adatom takes a surface atom's place, and that atom becomes the adatom. On flat faces, mostly of metals, r²SCAN+rVV10's barriers have a median error of 26% against 87 measurements, which misses our mark of 20%. No strained, capped, alloyed or partly covered metal was among them."}, {"for": ["no strain"], "about": "Plane-wave PAW in the DFT code. Sites and paths were searched on a learned potential that was corrected to each member's first method, and were converged in every semilocal one, while any hybrid's values are single points. In an exchange the adatom takes a surface atom's place, and that atom becomes the adatom. On flat faces, mostly of metals, r²SCAN+rVV10's barriers have a median error of 26% against 87 measurements, which misses our mark of 20%."}], "members": [{"member": "1.5% of biaxial compression", "note": "Its own record lists a doubt.", "r²SCAN+rVV10": 0.863, "PBEsol": 0.719, "RPBE": 0.658}, {"member": "no strain", "note": "Its own record lists a doubt.", "r²SCAN+rVV10": 0.7, "PBEsol": 0.527, "RPBE": 0.501}, {"member": "1.5% of biaxial tension", "note": "Its own record lists a doubt.", "r²SCAN+rVV10": 0.505, "PBEsol": 0.334, "RPBE": 0.327}, {"member": "3% of biaxial tension", "note": "Its own record lists a doubt, and the adatom is only metastable on the surface. A rearranged structure has an adsorption energy of -4.93 eV in r²SCAN+rVV10.", "r²SCAN+rVV10": 0.332, "PBEsol": 0.211, "RPBE": 0.195}], "agreement": {"margin": 0.02, "all methods": {"on_each_member's_sign": {"agree": 4, "disagree": 0}, "on_each_pair's_order": {"agree": 6, "disagree": 0}}, "PBEsol against r²SCAN+rVV10": {"on_each_member's_sign": {"agree": 4, "disagree": 0}, "on_each_pair's_order": {"agree": 6, "disagree": 0}, "mean_difference": -0.152, "mean_absolute_difference_as_percent_of_the_mean_size": 25.4, "mean_absolute_difference_in_changes_between_members_as_percent_of_their_mean_size": 10.2}, "RPBE against r²SCAN+rVV10": {"on_each_member's_sign": {"agree": 4, "disagree": 0}, "on_each_pair's_order": {"agree": 6, "disagree": 0}, "mean_difference": -0.18, "mean_absolute_difference_as_percent_of_the_mean_size": 30.0, "mean_absolute_difference_in_changes_between_members_as_percent_of_their_mean_size": 12.6}}}]}